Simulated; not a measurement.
{"formula": "La6BiO12", "space_group": "R-3", "property": "shifts of the vibrations at Γ with pressure", "method": {"name": "harmonic modes at Γ, from force constants by displacements in r²SCAN, in cells with 2% less and more volume, with the shape and atoms relaxed, in the same magnetic order", "program": "The DFT code, with our own scripts for the modes and their slopes", "known_error": "In our only test on a metal, Sb, the slope was nearly twice the measured one, while in 14 insulators without moments, half of 62 measured slopes, all under 10 cm⁻¹ per GPa, were met within 0.4."}, "notes": ["A Grüneisen parameter is −d ln ν/d ln V, and a slope is that times the frequency over the bulk modulus, both at zero pressure and 0 K.", "In our tests, two codes' Grüneisen parameters differed by up to 0.15 for lines above 170 cm⁻¹, and mostly by up to 0.4 for those from 90 to 150, and none under 90 was compared. For a line near 90 cm⁻¹ that pressure softens fast, they were −5.9 and −4.4.", "In our tests on 20 non-magnetic metals in r²SCAN, 1.5 times the k-points along each axis changed the highest line's Grüneisen parameter by 3% or less in 18, and by 10 and 14% in the other two.", "The k-points can move a metal's low modes far: in our tests a denser mesh raised one by half in one metal, and made a large imaginary one real in another.", "The vibrations are calculated without spin–orbit coupling, which can shift them with such heavy atoms.", "The remaining notes are on the crystal's structure and ground state.", "r²SCAN can give a metal moments that are too large, or that the real one lacks, and can choose the wrong order."], "caution": "Some of these results are doubtful; see the notes after them.", "structure": {"cell": {"a": 10.459, "c": 9.963}, "sites": [["La", "18f", 0.0495, 0.2576, 0.652], ["Bi", "3a", 0, 0, 0], ["O", "18f", 0.0371, 0.226, 0.4027], ["O", "18f", 0.0425, 0.1933, 0.8915]], "relaxed_in": "r²SCAN", "starting_structure": "a calculated one from the Alexandria database"}, "values": {"highest_mode_slope_cm-1_per_GPa": 7.2, "highest_mode_gruneisen_parameter": 1.63, "least_gruneisen_parameter_of_modes_from_50_cm-1": 0.6, "modes": [{"frequency_cm-1": 80, "symmetry": "Eg", "allowed_in": "Raman", "gruneisen_parameter": 2.1, "slope_cm-1_per_GPa": 1.3, "kinetic_energy_and_motion": "La 89%"}, {"frequency_cm-1": 99, "symmetry": "Au", "allowed_in": "infrared", "gruneisen_parameter": 1.4, "slope_cm-1_per_GPa": 1.1, "kinetic_energy_and_motion": "La 90%"}, {"frequency_cm-1": 100, "symmetry": "Eg", "allowed_in": "Raman", "gruneisen_parameter": 0.6, "slope_cm-1_per_GPa": 0.5, "kinetic_energy_and_motion": "La 91%"}, {"frequency_cm-1": 109, "symmetry": "Eu", "allowed_in": "infrared", "gruneisen_parameter": 1.2, "slope_cm-1_per_GPa": 1.0, "kinetic_energy_and_motion": "La 77%, Bi 18%"}, {"frequency_cm-1": 112, "symmetry": "Ag", "allowed_in": "Raman", "gruneisen_parameter": 1.9, "slope_cm-1_per_GPa": 1.7, "kinetic_energy_and_motion": "La 97%"}, {"frequency_cm-1": 115, "symmetry": "Eu", "allowed_in": "infrared", "gruneisen_parameter": 1.7, "slope_cm-1_per_GPa": 1.6, "kinetic_energy_and_motion": "La 77%, Bi 18%"}, {"frequency_cm-1": 116, "symmetry": "Ag", "allowed_in": "Raman", "gruneisen_parameter": 1.3, "slope_cm-1_per_GPa": 1.1, "kinetic_energy_and_motion": "La 98%"}, {"frequency_cm-1": 133, "symmetry": "Au", "allowed_in": "infrared", "gruneisen_parameter": 1.6, "slope_cm-1_per_GPa": 1.7, "kinetic_energy_and_motion": "Bi 63%, La 30%"}, {"frequency_cm-1": 142, "symmetry": "Eg", "allowed_in": "Raman", "gruneisen_parameter": 1.8, "slope_cm-1_per_GPa": 2.0, "kinetic_energy_and_motion": "La 94%"}, {"frequency_cm-1": 150, "symmetry": "Ag", "allowed_in": "Raman", "gruneisen_parameter": 3.2, "slope_cm-1_per_GPa": 3.8, "kinetic_energy_and_motion": "La 90%"}, {"frequency_cm-1": 152, "symmetry": "Eu", "allowed_in": "infrared", "gruneisen_parameter": 2.4, "slope_cm-1_per_GPa": 2.8, "kinetic_energy_and_motion": "La 58%, Bi 21%, O 20%"}, {"frequency_cm-1": 170, "symmetry": "Au", "allowed_in": "infrared", "gruneisen_parameter": 1.26, "slope_cm-1_per_GPa": 1.7, "kinetic_energy_and_motion": "La 92%"}, {"frequency_cm-1": 198, "symmetry": "Eg", "allowed_in": "Raman", "gruneisen_parameter": 2.21, "slope_cm-1_per_GPa": 3.4, "kinetic_energy_and_motion": "O 89%"}, {"frequency_cm-1": 213, "symmetry": "Ag", "allowed_in": "Raman", "gruneisen_parameter": 1.47, "slope_cm-1_per_GPa": 2.5, "kinetic_energy_and_motion": "O 90%"}, {"frequency_cm-1": 219, "symmetry": "Eu", "allowed_in": "infrared", "gruneisen_parameter": 1.99, "slope_cm-1_per_GPa": 3.4, "kinetic_energy_and_motion": "O 89%"}, {"frequency_cm-1": 240, "symmetry": "Au", "allowed_in": "infrared", "gruneisen_parameter": 2.01, "slope_cm-1_per_GPa": 3.8, "kinetic_energy_and_motion": "O 88%"}, {"frequency_cm-1": 256, "symmetry": "Eg", "allowed_in": "Raman", "gruneisen_parameter": 1.5, "slope_cm-1_per_GPa": 3.0, "kinetic_energy_and_motion": "O 94%"}, {"frequency_cm-1": 258, "symmetry": "Au", "allowed_in": "infrared", "gruneisen_parameter": 1.2, "slope_cm-1_per_GPa": 2.4, "kinetic_energy_and_motion": "O 96%"}, {"frequency_cm-1": 270, "symmetry": "Eg", "allowed_in": "Raman", "gruneisen_parameter": 1.83, "slope_cm-1_per_GPa": 3.9, "kinetic_energy_and_motion": "O 92%"}, {"frequency_cm-1": 270, "symmetry": "Ag", "allowed_in": "Raman", "gruneisen_parameter": 1.58, "slope_cm-1_per_GPa": 3.4, "kinetic_energy_and_motion": "O 100%"}, {"frequency_cm-1": 272, "symmetry": "Eu", "allowed_in": "infrared", "gruneisen_parameter": 1.74, "slope_cm-1_per_GPa": 3.7, "kinetic_energy_and_motion": "O 84%"}, {"frequency_cm-1": 284, "symmetry": "Eu", "allowed_in": "infrared", "gruneisen_parameter": 1.67, "slope_cm-1_per_GPa": 3.7, "kinetic_energy_and_motion": "O 95%"}, {"frequency_cm-1": 305, "symmetry": "Au", "allowed_in": "infrared", "gruneisen_parameter": 1.09, "slope_cm-1_per_GPa": 2.6, "kinetic_energy_and_motion": "O 93%"}, {"frequency_cm-1": 316, "symmetry": "Eu", "allowed_in": "infrared", "gruneisen_parameter": 1.4, "slope_cm-1_per_GPa": 3.5, "kinetic_energy_and_motion": "O 91%"}, {"frequency_cm-1": 319, "symmetry": "Ag", "allowed_in": "Raman", "gruneisen_parameter": 1.24, "slope_cm-1_per_GPa": 3.1, "kinetic_energy_and_motion": "O 100%"}, {"frequency_cm-1": 326, "symmetry": "Ag", "allowed_in": "Raman", "gruneisen_parameter": 1.65, "slope_cm-1_per_GPa": 4.2, "kinetic_energy_and_motion": "O 98%"}, {"frequency_cm-1": 333, "symmetry": "Eg", "allowed_in": "Raman", "gruneisen_parameter": 1.03, "slope_cm-1_per_GPa": 2.7, "kinetic_energy_and_motion": "O 99%"}, {"frequency_cm-1": 337, "symmetry": "Au", "allowed_in": "infrared", "gruneisen_parameter": 2.05, "slope_cm-1_per_GPa": 5.4, "kinetic_energy_and_motion": "O 97%"}, {"frequency_cm-1": 376, "symmetry": "Au", "allowed_in": "infrared", "gruneisen_parameter": 1.2, "slope_cm-1_per_GPa": 3.5, "kinetic_energy_and_motion": "O 99%"}, {"frequency_cm-1": 383, "symmetry": "Ag", "allowed_in": "Raman", "gruneisen_parameter": 1.37, "slope_cm-1_per_GPa": 4.1, "kinetic_energy_and_motion": "O 98%"}, {"frequency_cm-1": 420, "symmetry": "Eu", "allowed_in": "infrared", "gruneisen_parameter": 1.32, "slope_cm-1_per_GPa": 4.3, "kinetic_energy_and_motion": "O 98%"}, {"frequency_cm-1": 425, "symmetry": "Eg", "allowed_in": "Raman", "gruneisen_parameter": 1.43, "slope_cm-1_per_GPa": 4.7, "kinetic_energy_and_motion": "O 100%"}, {"frequency_cm-1": 470, "symmetry": "Au", "allowed_in": "infrared", "gruneisen_parameter": 1.39, "slope_cm-1_per_GPa": 5.1, "kinetic_energy_and_motion": "O 97%; stretches Bi–O"}, {"frequency_cm-1": 495, "symmetry": "Eu", "allowed_in": "infrared", "gruneisen_parameter": 1.56, "slope_cm-1_per_GPa": 6.0, "kinetic_energy_and_motion": "O 98%; stretches Bi–O"}, {"frequency_cm-1": 497, "symmetry": "Eg", "allowed_in": "Raman", "gruneisen_parameter": 1.38, "slope_cm-1_per_GPa": 5.4, "kinetic_energy_and_motion": "O 99%; stretches Bi–O"}, {"frequency_cm-1": 566, "symmetry": "Ag", "allowed_in": "Raman", "gruneisen_parameter": 1.63, "slope_cm-1_per_GPa": 7.2, "kinetic_energy_and_motion": "O 100%; stretches Bi–O"}], "bulk_modulus_GPa": 128, "percent_change_of_axes_for_1_percent_of_volume": {"a": 0.34, "c": 0.33}}, "ground_state": {"method": "r²SCAN", "program": "dft", "energy_above_hull_meV_per_atom": 36, "magnetic_order": "ferromagnetic"}, "notes_on_the_results": {"notes": ["In frozen waves, with the same functional and other k-points, the mode nearest to the one at 80 cm⁻¹ lies at 90, so that frequency is doubtful.", "If it's really a metal, free electrons largely hide the infrared lines.", "A separate calculation of its harmonic spectrum, by frozen waves, found no imaginary mode at its own wavevectors.", "The remaining notes are on the crystal's structure and ground state.", "The ground state's Fermi level lies less than 0.1 eV below a gap of about 2.4 eV, with 1 hole between them for every 19 atoms. The crystal's carriers and moments are those of holes in its anions' p bands. A functional without exact exchange spreads such holes too far, and so can a hybrid on the same symmetric structure. A real crystal would probably trap them, on single anions or in bonds between two, and not be a magnetic metal."]}, "run_times": {"this_property": ["r²SCAN relaxation in a fixed cell, 5 runs (19 atoms, 7×7×7 k-mesh, spin-polarised): from 30 s (1 step) to 65 s (4 steps) on 16 vCPUs (AMD EPYC), summing to 3.9 min.", "r²SCAN finite-difference Γ-point phonons with their ground state, 3 runs (19 atoms, 7×7×7 k-mesh, spin-polarised): 45 to 47 min each on 16 vCPUs (AMD EPYC), summing to 2.3 h.", "Together these used 38 vCPU-hours."]}}